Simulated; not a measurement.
{"formula": "ZrCoBN", "space_group": "P4/nmm", "property": "orbital make-up of the electronic states", "method": {"name": "r²SCAN, with Löwdin's projections of the states", "program": "our DFT code", "known_error": "In our tests on 61 crystals, our DFT code and VASP agreed within 0.05 eV on a centre and 1 point on a share nine times in ten, but another choice of orbitals often changes a share by 10 to 60% of itself, and typically moves a centre by 0.1 eV, or by 0.3 for an early metal's d and 0.7 for a metal's p."}, "notes": ["Our DFT code projects the states on free atoms' orbitals, made orthogonal by Löwdin's method, and our own script averages over energy, so counts and shares are approximate.", "A shell's centre is the mean energy of the middle 80% of its filled states, over all its element's atoms, and its marks are the means around their 10% and 90% points. Its count includes its share of the bonds, so a formally empty shell has one too.", "What a shell has below the lowest energy that is counted, as in the 2s bands of N, O and F, is left out, so its count can be short.", "Energies are from the Fermi level, and states are counted down to −12 eV. A shell may have gaps between its marks, so its centre is a mean and needn't be a level. Weight in a distant band can pull a mark far out, and the centre too.", "Densities of states are of both spins, and are converged to about 5%, except beside narrow peaks and in dips. Those at the Fermi level are averaged over about 0.1 eV, so beside a steep edge they take in its tail.", "The rest of the states lies in shells that aren't named, such as most elements' outer s, or in no orbital, as between the atoms. Most metals' empty p shells aren't projected on, so their neighbours' counts and shares take in part of that weight.", "The remaining notes are on the crystal's structure and ground state.", "r²SCAN puts the magnetic metals Cr, Fe and Co too low in energy beside many of their compounds, so this crystal's energy above the hull may be too high."], "structure": {"origin_choice": 2, "cell": {"a": 3.355, "c": 7.178}, "sites": [["Zr", "2c", 0.25, 0.25, 0.32], ["Co", "2a", 0.75, 0.25, 0], ["B", "2c", 0.25, 0.25, 0.843], ["N", "2c", 0.25, 0.25, 0.6319]], "relaxed_in": "r²SCAN", "starting_structure": "a calculated one from the Alexandria database"}, "values": {"filled_shells": {"Zr 4d": {"electrons_per_atom": 2.5, "centre_eV": -4.0, "lower_mark_eV": -7.8, "upper_mark_eV": -0.6}, "Co 3d": {"electrons_per_atom": 7.8, "centre_eV": -2.24, "lower_mark_eV": -4.8, "upper_mark_eV": -0.6}, "B 2p": {"electrons_per_atom": 2.4, "centre_eV": -4.77, "lower_mark_eV": -7.3, "upper_mark_eV": -1.4}, "N 2p": {"electrons_per_atom": 4.1, "centre_eV": -5.46, "lower_mark_eV": -8.1, "upper_mark_eV": -2.2}}, "states_at_the_fermi_level_per_eV_per_atom": 0.57, "mean_states_per_eV_per_atom_in_ranges_from_the_fermi_level": {"−1.5 to 0 eV": 0.59, "−0.3 to 0 eV": 0.55, "0 to 0.3 eV": 0.45, "0 to 1.5 eV": 0.35}, "shares_at_the_fermi_level_percent": {"Co 3d": 47, "Zr 4d": 31, "N 2p": 7, "B 2p": 6, "the rest": 9}, "states_at_the_fermi_level_per_eV_per_atom_of_its_element": {"Zr 4d": 0.71, "Co 3d": 1.06, "B 2p": 0.13, "N 2p": 0.16}}, "ground_state": {"method": "r²SCAN", "program": "our DFT code", "energy_above_hull_meV_per_atom": 78, "magnetic_order": "none"}, "notes_on_the_results": {"notes": ["Within 1.5 eV of the Fermi level the density of states, per eV and atom and averaged over about 0.1 eV, is highest (0.94) at −1.10 eV. It stays above half of that from −1.38 to −0.48 eV. Within 1.5 eV of the Fermi level it is lowest (0.16) at +0.90 eV."]}, "run_times": {"this_property": ["Our DFT code, r²SCAN single point with density of states (8 atoms, 605 k-points, 3,600-point k-mesh for the density of states): 26 s on 4 vCPUs (AMD EPYC)."]}}